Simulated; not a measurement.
{"formula": "Na2Ti2As2O", "space_group": "I4/mmm", "property": "formation and cohesive energy", "units": {"formation energy": "eV per atom", "cohesive energy": "eV per atom"}, "notes": ["These energies are for 0 K, without zero-point motion, and without spin–orbit coupling unless their method names it.", "The starting structure is a calculated one from the Materials Project, with 7 atoms in the primitive cell.", "Each ground state has the lowest of a few collinear magnetic orders, which needn't be the real crystal's.", "A method without structure_from relaxed the crystal itself. Its time sums all of its runs on this crystal, with any search of magnetic orders. A method with structure_from starts from that ground state, whose runs its time leaves out, and so does one with relaxed_again_from, which then relaxes the crystal by its own method. Runs on elements and free atoms, which many crystals share, are mostly left out too. Machines differ, so like runs' times can differ severalfold. K-points are counted before symmetry."], "notes_on_several_methods": [{"methods": ["BLYP", "PBE", "PBEsol", "revPBE", "optB86b-vdW", "PBE+D3", "rev-vdW-DF2", "revPBE+D3", "rVV10", "vdW-DF-cx", "vdW-DF2", "vdW-DF3-opt2"], "note": "The ground state's runs didn't search the filling of the open d or f shell, so a state of lower energy, perhaps with a gap, may have been missed."}], "calculated": {"the local density approximation": [{"method": "LDA", "program": "our DFT code", "notes": ["Its PAW files were made for PBE, and in tests two programs' LDA formation energies typically differed by 0.01 eV per atom, and by 0.02 in oxides."], "values": {"formation energy": -1.374}, "magnetic_order": "none", "vCPU_hours": 0.31, "longest_run": "Our DFT code, LDA single point (14 atoms, 288 k-points, spin-polarised, light settings): 28 s on 16 vCPUs (Intel Xeon)"}], "GGAs": [{"method": "BLYP", "program": "our DFT code", "values": {"formation energy": -1.299}, "magnetic_order": "antiferromagnetic", "vCPU_hours": 1.5, "longest_run": "Our DFT code, BLYP single point with band energies (28 atoms, 200 k-points, bands at 108 k-points, spin-polarised): 96 s on 16 vCPUs (Intel Xeon)"}, {"method": "PBE", "program": "our DFT code", "values": {"formation energy": -1.25}, "magnetic_order": "antiferromagnetic", "vCPU_hours": 1.4, "longest_run": "Our DFT code, PBE single point with band energies (14 atoms, 400 k-points, bands at 239 k-points, spin-polarised): 73 s on 16 vCPUs (Intel Xeon)"}, {"method": "PBEsol", "program": "our DFT code", "values": {"formation energy": -1.28}, "magnetic_order": "antiferromagnetic, undecided", "vCPU_hours": 0.78, "longest_run": "Our DFT code, PBEsol relaxation (14 atoms, 400 k-points, spin-polarised, 5 steps): 41 s on 16 vCPUs (AMD EPYC)"}, {"method": "revPBE", "program": "our DFT code", "values": {"formation energy": -1.184}, "magnetic_order": "antiferromagnetic", "vCPU_hours": 1.3, "longest_run": "Our DFT code, revPBE single point with band energies (28 atoms, 200 k-points, bands at 108 k-points, spin-polarised): 66 s on 16 vCPUs (AMD EPYC)"}, {"method": "RPBE", "program": "our DFT code", "values": {"formation energy": -1.173}, "magnetic_order": "antiferromagnetic", "vCPU_hours": 1.5, "longest_run": "Our DFT code, RPBE single point with band energies (28 atoms, 200 k-points, bands at 108 k-points, spin-polarised): 1.8 min on 16 vCPUs (Intel Xeon)"}], "GGAs with dispersion forces": [{"method": "BEEF-vdW", "program": "VASP 6.6.1", "values": {"formation energy": -1.239}, "magnetic_order": "antiferromagnetic"}, {"method": "optB86b-vdW", "program": "VASP 6.6.1", "values": {"formation energy": -1.323}, "magnetic_order": "ferromagnetic, undecided"}, {"method": "optB88-vdW", "program": "VASP 6.6.1", "values": {"formation energy": -1.367}, "magnetic_order": "none"}, {"method": "PBE+D3", "program": "our DFT code", "values": {"formation energy": -1.271}, "magnetic_order": "antiferromagnetic", "vCPU_hours": 1.2, "longest_run": "Our DFT code, PBE+D3 single point with band energies (14 atoms, 400 k-points, bands at 239 k-points, spin-polarised): 93 s on 16 vCPUs (Intel Xeon)"}, {"method": "rev-vdW-DF2", "program": "VASP 6.6.1", "values": {"formation energy": -1.314}, "magnetic_order": "ferromagnetic, undecided"}, {"method": "revPBE+D3", "program": "our DFT code", "values": {"formation energy": -1.242}, "magnetic_order": "antiferromagnetic", "vCPU_hours": 1.5, "longest_run": "Our DFT code, revPBE+D3 relaxation (28 atoms, 100 k-points, spin-polarised, 4 steps): 94 s on 16 vCPUs (Intel Xeon)"}, {"method": "rVV10", "program": "VASP 6.6.1", "values": {"formation energy": -1.278}, "magnetic_order": "ferromagnetic, undecided"}, {"method": "vdW-DF-cx", "program": "VASP 6.6.1", "values": {"formation energy": -1.3}, "magnetic_order": "ferromagnetic, undecided"}, {"method": "vdW-DF2", "program": "VASP 6.6.1", "values": {"formation energy": -1.329}, "magnetic_order": "antiferromagnetic"}, {"method": "vdW-DF3-opt2", "program": "VASP 6.6.1", "values": {"formation energy": -1.324}, "magnetic_order": "ferromagnetic, undecided"}], "meta-GGAs": [{"method": "LAK", "program": "VASP 6.6.1", "values": {"formation energy": -1.375}, "magnetic_order": "antiferromagnetic", "notes_on_the_results": {"notes": ["Its formation energy is from bcc Na (space group Im-3m), ω-Ti (space group P6/mmm, ferrimagnetic in LAK, unlike the real metal; LAK puts this form 16 meV per atom lower than hcp Ti), grey As (space group R-3m) and O₂ molecules."]}}, {"method": "MS2", "program": "VASP 6.6.1", "values": {"formation energy": -1.334}, "magnetic_order": "antiferromagnetic"}, {"method": "r²SCAN", "program": "our DFT code", "values": {"formation energy": -1.438, "cohesive energy": 4.31}, "magnetic_order": "antiferromagnetic", "vCPU_hours": 1.9, "H100_GPU_hours": 0.0011, "longest_run": "Our DFT code, r²SCAN relaxation (28 atoms, 100 k-points, spin-polarised, 5 steps): 1.7 min on 16 vCPUs (Intel Xeon)", "notes_on_the_results": {"notes": ["Its formation energy is from bcc Na (space group Im-3m), ω-Ti (space group P6/mmm, lower in r²SCAN than its usual form), black As (space group Cmce, not its usual form) and O₂ molecules."]}}, {"method": "r²SCAN", "program": "VASP 6.6.1", "values": {"formation energy": -1.448, "cohesive energy": 4.31}, "magnetic_order": "antiferromagnetic", "notes_on_the_results": {"notes": ["Its formation energy is from bcc Na (space group Im-3m), ω-Ti (space group P6/mmm, lower in r²SCAN than its usual form), black As (space group Cmce, not its usual form) and O₂ molecules."]}}, {"method": "r²SCAN+D3", "program": "our DFT code", "values": {"formation energy": -1.455}, "magnetic_order": "antiferromagnetic", "vCPU_hours": 1.9, "longest_run": "Our DFT code, r²SCAN+D3 single point with band energies (28 atoms, 100 k-points, bands at 53 k-points, spin-polarised): 83 s on 16 vCPUs (Intel Xeon)"}, {"method": "r²SCAN+D4", "program": "our DFT code", "values": {"formation energy": -1.444}, "magnetic_order": "antiferromagnetic", "vCPU_hours": 1.6, "longest_run": "Our DFT code, r²SCAN+D4 single point with band energies (28 atoms, 100 k-points, bands at 53 k-points, spin-polarised): 86 s on 16 vCPUs (Intel Xeon)"}, {"method": "r²SCAN+rVV10", "program": "our DFT code", "values": {"formation energy": -1.448, "cohesive energy": 4.46}, "magnetic_order": "antiferromagnetic", "vCPU_hours": 1.5, "longest_run": "Our DFT code, r²SCAN+rVV10 single point with band energies (28 atoms, 100 k-points, bands at 108 k-points, spin-polarised): 87 s on 16 vCPUs (Intel Xeon)", "notes_on_the_results": {"notes": ["Its formation energy is from bcc Na (space group Im-3m), ω-Ti (space group P6/mmm, lower in r²SCAN+rVV10 than its usual form), grey As (space group R-3m) and O₂ molecules."]}}, {"method": "SCAN", "program": "VASP 6.6.1", "values": {"formation energy": -1.428}, "magnetic_order": "antiferromagnetic", "notes_on_the_results": {"notes": ["Its formation energy is from bcc Na (space group Im-3m), ω-Ti (space group P6/mmm, ferrimagnetic in SCAN, unlike the real metal; SCAN puts this form 27 meV per atom lower than hcp Ti), grey As (space group R-3m) and O₂ molecules."]}}], "hybrid functionals": [{"method": "HSE06", "program": "our DFT code", "values": {"formation energy": -1.37}, "magnetic_order": "antiferromagnetic, undecided", "vCPU_hours": 17, "H100_GPU_hours": 0.0011, "longest_run": "Our DFT code, PBEsol+U search for the lowest filling of the orbitals (28 atoms, 9 k-points, spin-polarised, light settings): 12 min on 4 vCPUs (Intel Xeon)", "notes_on_the_results": {"notes": ["Its formation energy is from bcc Na (space group Im-3m), ω-Ti (space group P6/mmm, ferrimagnetic in the lowest state that our search found in HSE06, unlike the real metal; HSE06 puts this form 38 meV per atom lower than hcp Ti), grey As (space group R-3m) and O₂ molecules."]}}, {"method": "HSE06+D3", "program": "our DFT code", "values": {"formation energy": -1.405}, "magnetic_order": "antiferromagnetic, undecided", "vCPU_hours": 41, "longest_run": "Our DFT code, HSE06 single point with band energies (28 atoms, 18 k-points, bands at 9 k-points, spin-polarised): 21 min on 16 vCPUs (Intel Xeon)", "notes_on_the_results": {"notes": ["Its formation energy is from bcc Na (space group Im-3m), ω-Ti (space group P6/mmm, ferrimagnetic in the lowest state that our search found in HSE06+D3, unlike the real metal; HSE06+D3 puts this form 37 meV per atom lower than hcp Ti), grey As (space group R-3m) and O₂ molecules."]}}, {"method": "HSEsol", "program": "our DFT code", "values": {"formation energy": -1.408}, "magnetic_order": "antiferromagnetic, undecided", "vCPU_hours": 65, "H100_GPU_hours": 0.0011, "longest_run": "Our DFT code, HSEsol single point with band energies (28 atoms, 18 k-points, bands at 10 k-points, spin-polarised): 29 min on 32 vCPUs (Intel Xeon)", "notes_on_the_results": {"notes": ["Its formation energy is from bcc Na (space group Im-3m), ω-Ti (space group P6/mmm, ferrimagnetic in the lowest state that our search found in HSEsol, unlike the real metal; HSEsol puts this form 27 meV per atom lower than hcp Ti), black As (space group Cmce; HSEsol puts this form 19 meV per atom lower than grey As) and O₂ molecules."]}}, {"method": "r²SCAN0", "program": "our DFT code", "values": {"formation energy": -1.504}, "magnetic_order": "ferromagnetic, undecided", "vCPU_hours": 22, "H100_GPU_hours": 0.0011, "longest_run": "Our DFT code, r²SCAN0 relaxation (28 atoms, 18 k-points, spin-polarised, 5 steps): 22 min on 32 vCPUs (Intel Xeon)", "notes_on_the_results": {"notes": ["Its formation energy is from bcc Na (space group Im-3m), ω-Ti (space group P6/mmm, ferrimagnetic in the lowest state that our search found in r²SCAN0, unlike the real metal; r²SCAN0 puts this form 99 meV per atom lower than hcp Ti), grey As (space group R-3m) and O₂ molecules."]}}]}, "without_a_value": [{"methods": ["AM05 in VASP"], "why": "It ran, and gave no value of this that we count. Its report says: Elemental O couldn't be calculated in AM05, so there is no formation energy."}, {"methods": ["revTPSS in VASP"], "why": "It gave no result. It was stopped before it finished."}, {"methods": ["OFR2 in VASP"], "why": "Our set-up doesn't run it."}]}